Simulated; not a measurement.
{"formula": "Y2Co3P4", "space_group": "P-4m2", "property": "magnetic ground state among collinear orders", "method": {"name": "r²SCAN", "program": "dft", "known_error": "On metals of V to Ni other than oxides and halides in our tests, it told rightly whether a magnet has a net moment or is an antiferromagnet in 82 of 96, made strong magnets' net moments 14% too large on average, and gave moments to 13 of 22 that have no magnetic order. Its competing phases and elements may have used any of our builds. Put on one zero, their energies agreed within 0.13 meV per atom in nine of ten, but about one magnetic run in fifty ended in another state."}, "notes": ["The moments are spins alone, and a site's is that within a sphere whose radius is about 0.4 of its atom's shortest bond.", "A label such as Co1 counts that element's sites, in the structure's order.", "The polarisation is averaged over about 0.1 eV.", "Moments that are too large can reverse the polarisation's sign, as they do in iron.", "r²SCAN puts the magnetic metals Cr, Fe and Co too low in energy beside many of their compounds, so one that has been made can seem unstable, most of all where that element is among its competing phases.", "In our tests r²SCAN made most magnetic metals' net moments too large, a few by over half. A weak moment can be several times too large, and even a large one may not be real."], "caution": "Some of these results are doubtful; see the notes after them.", "structure": {"cell": {"a": 3.83, "c": 9.125}, "sites": [["Y", "2g", 0, 0.5, 0.2624], ["Co", "1a", 0, 0, 0], ["Co", "1b", 0.5, 0.5, 0], ["Co", "1c", 0.5, 0.5, 0.5], ["P", "2g", 0, 0.5, 0.6159], ["P", "2g", 0, 0.5, 0.8762]], "relaxed_in": "r²SCAN", "starting_structure": "a calculated one, made by putting other elements into a structure from the Materials Project or the Crystallography Open Database and relaxing it with the learned potential PET-OMat"}, "values": {"magnetic_order": "ferrimagnetic", "kind_of_order_is_decided_in_this_method": false, "net_moment_μB_per_formula_unit": 0.7, "magnetisation_T": 0.061, "site_moments_μB": {"Co1": 0.76, "Co2": 0.68, "Co3": -0.52}, "spin_polarisation_at_fermi_level_percent": 6, "list_of_orders": [{"order": "the ground state's order (spins opposed in none of the Co1–Co2 pairs at 2.71 Å, none of the Co1–Co1 pairs at 3.83 Å and all of the Co2–Co3 pairs at 4.56 Å)", "energy_meV_per_magnetic_atom": 0}, {"order": "another order (0.7 μB on only 2/3 of the Co)", "energy_meV_per_magnetic_atom": 2.5}, {"order": "spins opposed in all of the Co1–Co1 pairs at 3.83 Å (0.9 μB on only 1/3 of the Co)", "energy_meV_per_magnetic_atom": 33}]}, "ground_state": {"method": "r²SCAN", "program": "dft", "energy_above_hull_meV_per_atom": 52}, "notes_on_the_results": {"notes": ["By their coarse meshes of k-points, the list's energies can be several meV off.", "The magnetic order is undecided, since the lowest states are too close to rank with confidence. One of them has opposed spins and no net moment, and the values are for another. Spins are parallel out to 3.83 Å, and opposed in all of the Co2–Co3 pairs at 4.56 Å and in all of the Co1–Co3 pairs at 5.31 Å.", "This is the lowest state found from 14 collinear starts. The list's distances and energies, per Co, are from rougher runs with fewer k-points, on the structure relaxed from parallel spins. Some spins of a parallel start turned over by themselves, so there is no relaxed parallel state to compare with. The list leaves out further states, from +34 up."]}}